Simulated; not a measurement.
{"formula": "Yb3Cu4Ge4", "space_group": "Immm", "property": "orbital make-up of the electronic states", "method": {"name": "r²SCAN, with Löwdin's projections of the states", "program": "our DFT code", "known_error": "In our tests on 61 crystals, our DFT code and VASP agreed within 0.05 eV on a centre and 1 point on a share nine times in ten, but another choice of orbitals often changes a share by 10 to 60% of itself, and typically moves a centre by 0.1 eV, or by 0.3 for an early metal's d and 0.7 for a metal's p."}, "notes": ["Our DFT code projects the states on free atoms' orbitals, made orthogonal by Löwdin's method, and our own script averages over energy, so counts and shares are approximate.", "A shell's centre is the mean energy of the middle 80% of its filled states, over all its element's atoms, and its marks are the means around their 10% and 90% points. Its count includes its share of the bonds, so a formally empty shell has one too.", "Energies are from the Fermi level, and states are counted down to −12 eV, or −17 for Yb 5d, Ge 4s and Ge 4p. A shell may have gaps between its marks, so its centre is a mean and needn't be a level. Weight in a distant band can pull a mark far out, and the centre too.", "Densities of states are of both spins, and are converged to about 5%, except beside narrow peaks and in dips. Those at the Fermi level are averaged over about 0.1 eV, so beside a steep edge they take in its tail.", "The rest of the states lies in shells that aren't named, such as most elements' outer s, or in no orbital, as between the atoms. Most metals' empty p shells aren't projected on, so their neighbours' counts and shares take in part of that weight.", "The d shell of Yb is wide enough to take in part of the neighbours' states, so its weight in the filled states and at the Fermi level can be too high.", "These states are calculated without spin–orbit coupling, which would split Yb 4f.", "The remaining notes are on the crystal's structure and ground state.", "r²SCAN binds trivalent Yb too weakly, by about 0.6 eV for each Yb atom beyond its usual error, and divalent YbCl₂ by 0.4, in our tests against measurement. It also puts Yb's filled 4f levels too high, which narrows the gap of a compound of divalent Yb or closes it."], "caution": "The crystal's structure or ground state is in some doubt; see the notes after the results.", "structure": {"cell": {"a": 4.177, "b": 6.644, "c": 13.774}, "sites": [["Yb", "2a", 0, 0, 0], ["Yb", "4j", 0.5, 0, 0.3707], ["Cu", "8l", 0, 0.3117, 0.3306], ["Ge", "4h", 0, 0.1881, 0.5], ["Ge", "4i", 0, 0, 0.2182]], "relaxed_in": "r²SCAN", "starting_structure": "a calculated one from the Materials Project"}, "values": {"filled_shells": {"Yb 5d": {"electrons_per_atom": 2.1, "centre_eV": -3.62, "lower_mark_eV": -9.3, "upper_mark_eV": -0.5}, "Yb 4f": {"electrons_per_atom": 13.6, "centre_eV": -0.75, "lower_mark_eV": -1.1, "upper_mark_eV": -0.3}, "Cu 3d": {"electrons_per_atom": 9.7, "centre_eV": -3.14, "lower_mark_eV": -4.0, "upper_mark_eV": -2.1}, "Ge 4s": {"electrons_per_atom": 1.3, "centre_eV": -8.71, "lower_mark_eV": -10.3, "upper_mark_eV": -3.9}, "Ge 4p": {"electrons_per_atom": 3.1, "centre_eV": -2.7, "lower_mark_eV": -5.4, "upper_mark_eV": -0.5}}, "states_at_the_fermi_level_per_eV_per_atom": 1.28, "mean_states_per_eV_per_atom_in_ranges_from_the_fermi_level": {"−1.5 to 0 eV": 2.98, "−0.3 to 0 eV": 1.18, "0 to 0.3 eV": 0.61, "0 to 1.5 eV": 0.27}, "shares_at_the_fermi_level_percent": {"Yb 4f": 74, "Ge 4p": 11, "Yb 5d": 8, "Cu 3d": 4, "the rest": 2}, "states_at_the_fermi_level_per_eV_per_atom_of_its_element": {"Yb 5d": 0.37, "Yb 4f": 3.49, "Cu 3d": 0.15, "Ge 4s": 0.016, "Ge 4p": 0.4}}, "ground_state": {"method": "r²SCAN", "program": "our DFT code", "energy_above_hull_meV_per_atom": 6, "magnetic_order": "ferromagnetic", "kind_of_order_is_decided_in_this_method": false}, "notes_on_the_results": {"notes": ["Within 1.5 eV of the Fermi level the density of states, per eV and atom and averaged over about 0.1 eV, is highest (8.78) at −0.85 eV. It stays above half of that from −0.97 to −0.68 eV. Within 1.5 eV of the Fermi level it is lowest (0.14) at +0.95 eV.", "The remaining notes are on the crystal's structure and ground state.", "The magnetic order is undecided, since the lowest states are too close to rank with confidence. DFT often gives a metal weak moments that the real one lacks, so this one's may not be real.", "Spin–orbit coupling takes the ground state's density of states at the Fermi level from 1.28 to 1.62 per eV per atom. So large a change may come from a sharp peak, and is then unreliable."]}, "run_times": {"this_property": ["Our DFT code, r²SCAN single point with density of states (11 atoms, 9×9×9 k-mesh, 17×17×17 k-mesh for the density of states, spin-polarised): 6.0 min on 16 vCPUs (AMD EPYC).", "Our DFT code, r²SCAN single point with density of states (11 atoms, 14×14×14 k-mesh, 17×17×17 k-mesh for the density of states, spin-polarised): 4.5 min on 32 vCPUs (AMD EPYC).", "Together these used 4.0 vCPU-hours."]}}